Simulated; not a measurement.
{"material": "amorphous Si₅₂Y₂₃Al₁₈Ba₇ oxynitride with 33% N", "family": "silicate glasses and oxynitrides", "design": {"base": "Si", "second": "Ba", "second_percent": 7, "third": "Al", "third_percent": 18, "fourth": "Y", "fourth_percent": 23, "nitrogen": 33}, "nominal_atomic_percent": {"Al": 7.26, "Ba": 2.82, "N": 19.7, "O": 39.99, "Si": 20.96, "Y": 9.27}, "method": "One cell of this glass, which learned potentials quenched from the melt and DFT then relaxed. One cell's values scatter about the glass's. Springs kept the hot anions from pairing. So fast a quench leaves more disorder than a real glass has, and the composition may really crystallise or unmix. VASP then calculated the cells in r²SCAN+rVV10 at one k-point, without spin. A cell counts as relaxed if no force is over 0.15 eV/Å. A learned potential proposes how the ions follow a strain or a field, and directions in which it slides are pinned. That can leave one cell's modulus a fifth too high. The moduli are Voigt's averages, an upper bound. Neighbours are counted within 1.32 times the cation's usual distance to its three nearest anions, and their means are over the cations. The mean bond length averages each kind of bond's median. The formation energy is from the elements' crystals and molecules, whose runs had their own cutoff and k-meshes, with no correction. The electrons' responses are plain r²SCAN's. The spectrum is of independent electrons on a finer mesh, with the empty bands raised by HSE06's shift. Tauc's line is fitted where α is 30,000 to 200,000 per cm, and no gap is given where it ends well below the cells' lowest transitions. The index is at 633 nm, from ε∞ in a finite field, with that spectrum's dispersion.", "check_against_measurements": {"summary": "Against measurements on dense films and bulk glasses of oxides and oxynitrides, this method's mean error, and its root-mean-square error in a change, were: density 1% low and 5% (45 cases); Young's modulus 18% low and 21% (29 cases); index 1% high and 3% (34 cases); dielectric constant κ 3% low and 37% (76 cases); Tauc gap 13% low and 23% (31 cases, and 1 with no value). Over amorphous materials of all sorts, they were 1% high and 2% for 50 bond lengths, and 1% high and 13% for 53 coordination numbers. No formation energy or thermal conductivity was compared.", "properties": {"density": {"bar": "met", "least_change_taken_as_resolved": "12%"}, "Young's modulus": {"bar": "missed, with an error in a change of 21% (23% among films), against a bar of 11% and 64% for predicting no change", "least_change_taken_as_resolved": "26%"}, "refractive index": {"bar": "missed, with an error in a change of 4.1% among films, against a bar of 3.5% and 19% for predicting no change", "least_change_taken_as_resolved": "7%"}, "dielectric constant κ": {"bar": "missed, with an error in a change of 37% (45% among films), against a bar of 15% and 90% for predicting no change", "least_change_taken_as_resolved": "45%"}, "Tauc gap": {"bar": "missed, with an error in a change of 23%, against a bar of 9% and 39% for predicting no change", "least_change_taken_as_resolved": "26%"}, "mean bond length": {"bar": "missed, with an error in a change of 2.7% among films, against a bar of 2% and 22% for predicting no change", "least_change_taken_as_resolved": "4%"}, "mean coordination number": {"bar": "missed, with an error in a change of 13% (15% among films), against a bar of 10% and 69% for predicting no change", "least_change_taken_as_resolved": "17%"}}}, "atoms_in_the_cell": {"Al": 8, "Ba": 3, "N": 19, "O": 40, "Si": 20, "Y": 9}, "density_g_per_cm3": 3.734, "youngs_modulus_gpa": 111.056, "mean_coordination": 4.875, "mean_bond_length_angstrom": 2.078, "formation_energy_ev_per_atom": -2.614, "static_dielectric_constant": 10.747, "refractive_index": 1.848, "tauc_gap_ev": 4.762, "bulk_modulus_gpa": 78.593, "shear_modulus_gpa": 43.913, "electronic_dielectric_constant": 3.329, "hse06_gap_between_levels_at_gamma_ev": 4.358, "failures": [], "structure_from_the_learned_potential": {"cubic_cell_side_angstrom": 10.883, "positions_angstrom": {"Al": [[6.713, 3.98, 3.801], [9.038, 9.38, 0.019], [6.61, 8.662, 0.004], [0.489, 9.701, 4.01], [2.532, 7.452, 7.554], [4.345, 10.123, 1.324], [10.671, 0.833, 1.778], [8.354, 1.398, 0.762]], "Ba": [[9.748, 3.651, 9.713], [2.644, 1.921, 3.442], [4.933, 3.899, 6.597]], "N": [[10.078, 8.354, 9.809], [3.639, 7.949, 6.194], [7.681, 9.256, 9.52], [2.728, 4.877, 4.116], [7.458, 4.034, 7.744], [8.116, 6.38, 9.363], [7.477, 10.068, 5.818], [1.366, 6.823, 2.355], [9.018, 8.161, 7.168], [2.263, 9.179, 3.895], [0.962, 8.348, 7.718], [0.035, 4.485, 3.405], [1.455, 9.658, 10.188], [9.829, 5.452, 1.047], [3.964, 7.32, 3.467], [4.034, 7.69, 8.682], [9.686, 2.498, 1.726], [6.648, 1.681, 1.161], [9.238, 10.721, 1.19]], "O": [[10.531, 10.721, 8.335], [6.367, 7.706, 6.811], [5.773, 7.136, 10.807], [7.041, 4.28, 10.367], [4.195, 2.84, 8.774], [3.215, 0.888, 7.226], [8.257, 1.554, 9.857], [0.929, 2.34, 5.439], [9.099, 1.96, 6.757], [0.087, 6.911, 5.553], [5.582, 5.228, 4.382], [3.573, 5.819, 10.663], [5.257, 0.957, 5.719], [5.076, 9.852, 7.501], [10.17, 8.764, 3.078], [5.475, 5.505, 8.759], [0.053, 0.509, 3.511], [3.769, 0.197, 10.845], [3.922, 3.104, 0.357], [10.742, 9.624, 5.631], [8.106, 4.595, 2.806], [5.072, 9.522, 4.537], [8.034, 7.73, 4.553], [2.323, 5.616, 7.443], [8.098, 8.124, 1.073], [0.424, 5.798, 9.248], [7.489, 3.162, 5.145], [2.081, 4.364, 1.54], [4.475, 0.538, 2.529], [9.62, 4.289, 5.857], [1.967, 1.527, 9.683], [3.177, 8.808, 1.365], [5.517, 2.767, 3.363], [6.036, 1.14, 8.122], [2.087, 4.034, 9.832], [4.586, 5.095, 2.049], [1.437, 0.79, 1.198], [0.81, 3.575, 7.746], [6.005, 9.615, 1.285], [6.808, 0.443, 3.617]], "Si": [[3.052, 2.746, 9.845], [2.595, 8.001, 2.634], [1.463, 4.816, 8.576], [3.725, 8.561, 4.65], [10.663, 8.245, 6.506], [8.378, 3.46, 6.51], [4.206, 5.66, 3.604], [4.781, 0.525, 7.267], [4.679, 6.59, 9.727], [6.137, 10.667, 5.007], [5.862, 1.398, 2.56], [1.551, 5.195, 2.876], [7.687, 8.386, 6.04], [0.383, 9.355, 8.992], [7.091, 5.149, 8.911], [4.888, 8.269, 7.297], [3.555, 4.627, 0.897], [9.717, 4.17, 2.146], [2.143, 0.152, 10.717], [8.66, 7.888, 8.86]], "Y": [[1.119, 1.291, 7.382], [9.89, 2.2, 4.55], [0.88, 4.661, 5.712], [6.068, 2.295, 10.008], [0.478, 6.932, 0.183], [9.864, 6.735, 3.679], [8.185, 0.19, 7.973], [7.631, 5.919, 0.811], [8.044, 9.502, 2.877]]}}, "structure_relaxed_by_dft": {"cubic_cell_side_angstrom": 10.88, "positions_angstrom": {"Al": [[6.717, 3.982, 3.793], [9.024, 9.379, 0.016], [6.597, 8.655, 0.013], [0.495, 9.713, 4.014], [2.531, 7.449, 7.553], [4.341, 10.127, 1.329], [10.662, 0.829, 1.779], [8.355, 1.401, 0.758]], "Ba": [[9.753, 3.675, 9.704], [2.633, 1.955, 3.418], [4.896, 3.913, 6.586]], "N": [[10.06, 8.346, 9.8], [3.636, 7.943, 6.187], [7.667, 9.245, 9.521], [2.736, 4.877, 4.114], [7.424, 4.004, 7.74], [8.119, 6.365, 9.338], [7.471, 10.071, 5.806], [1.366, 6.82, 2.369], [9.015, 8.176, 7.159], [2.265, 9.18, 3.895], [0.96, 8.343, 7.727], [0.037, 4.476, 3.41], [1.436, 9.613, 10.227], [9.834, 5.462, 1.039], [3.972, 7.325, 3.462], [4.033, 7.682, 8.678], [9.687, 2.497, 1.729], [6.648, 1.675, 1.149], [9.228, 10.718, 1.192]], "O": [[10.533, 10.716, 8.354], [6.368, 7.712, 6.817], [5.772, 7.123, 10.805], [7.056, 4.281, 10.37], [4.199, 2.796, 8.769], [3.2, 0.892, 7.203], [8.271, 1.558, 9.845], [0.936, 2.36, 5.43], [9.102, 1.957, 6.749], [0.079, 6.922, 5.547], [5.592, 5.235, 4.373], [3.55, 5.815, 10.652], [5.254, 0.975, 5.715], [5.051, 9.853, 7.49], [10.175, 8.775, 3.084], [5.462, 5.48, 8.771], [0.047, 0.521, 3.514], [3.763, 0.194, 10.832], [3.926, 3.083, 0.364], [10.762, 9.641, 5.643], [8.112, 4.59, 2.802], [5.078, 9.526, 4.531], [8.032, 7.73, 4.552], [2.349, 5.605, 7.451], [8.086, 8.12, 1.078], [0.474, 5.798, 9.281], [7.505, 3.16, 5.127], [2.07, 4.355, 1.539], [4.462, 0.553, 2.52], [9.616, 4.304, 5.889], [1.951, 1.487, 9.667], [3.171, 8.817, 1.365], [5.512, 2.776, 3.361], [6.043, 1.119, 8.122], [2.102, 3.989, 9.836], [4.576, 5.093, 2.035], [1.436, 0.782, 1.2], [0.822, 3.575, 7.752], [5.998, 9.603, 1.305], [6.806, 0.457, 3.607]], "Si": [[3.059, 2.691, 9.849], [2.594, 8.001, 2.635], [1.494, 4.804, 8.591], [3.726, 8.566, 4.647], [10.664, 8.254, 6.509], [8.369, 3.456, 6.509], [4.211, 5.663, 3.594], [4.773, 0.534, 7.263], [4.672, 6.582, 9.728], [6.134, 10.679, 5.001], [5.855, 1.408, 2.549], [1.551, 5.19, 2.881], [7.684, 8.393, 6.036], [0.38, 9.341, 9.004], [7.084, 5.137, 8.905], [4.881, 8.268, 7.293], [3.543, 4.614, 0.886], [9.725, 4.173, 2.137], [2.132, 0.127, 10.719], [8.642, 7.886, 8.851]], "Y": [[1.098, 1.282, 7.359], [9.894, 2.233, 4.53], [0.88, 4.674, 5.725], [6.085, 2.298, 9.994], [0.508, 6.972, 0.188], [9.862, 6.741, 3.668], [8.191, 0.193, 7.972], [7.629, 5.917, 0.823], [8.032, 9.497, 2.882]]}}, "run_times": ["melt and quench on the learned potential PET-MAD-S 1.6 (with VASP's single points, to correct its pressure), 6 runs (97 to 102 atoms): 3,398 to 3,812 s each on 4 vCPUs (Intel Xeon).", "r²SCAN+rVV10 relaxation in VASP, 6 runs (97 to 102 atoms): 378 to 1,157 s each on 16 vCPUs (AMD EPYC, Intel Xeon).", "r²SCAN response to a field in VASP, 4 runs (97 to 102 atoms): 1,113 to 1,707 s each on 16 vCPUs (AMD EPYC, Intel Xeon).", "r²SCAN+rVV10 force constants in VASP, 4 runs (97 to 102 atoms): 418 to 1,083 s each on 16 vCPUs (AMD EPYC, Intel Xeon).", "r²SCAN+rVV10 elastic constants in VASP, 6 runs (97 to 102 atoms): 802 to 1,478 s each on 16 vCPUs (AMD EPYC, Intel Xeon).", "HSE06 levels in VASP, 4 runs (97 to 102 atoms): 162 to 285 s each on 16 vCPUs (AMD EPYC).", "r²SCAN optical spectrum in VASP, 4 runs (97 to 102 atoms): 687 to 877 s each on 16 vCPUs (AMD EPYC)."]}